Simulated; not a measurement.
{"kind": "the pinning of a ferroelectric domain wall by a point defect", "material": "HfO₂", "phase": "the polar orthorhombic phase (Pca2₁), with its long axis a, its polar and spacer layers of oxygen stacked along b, and its polar axis c. Its non-polar parent is taken as the cubic fluorite", "condition": "on its own relaxed lattice", "wall": "180° wall on (100), with the tetragonal pattern kept and the polar layers in register", "domains": "B is A under the operation (−a,b,−c) about a cation's site of the cubic fluorite. The tetragonal pattern is the oxygen columns' alternating shift along a.", "route": "As the wall moves, each oxygen stays within its own tetrahedron of cations.", "defect": "Zr in place of Hf, neutral", "site": "at (0.5, 0, 0.5) of the non-polar parent's cell", "method": "Plane-wave PAW DFT at 0 K, with no applied field and no zero-point energy, in our DFT code, whose builds are named with the runs below. The main method is r²SCAN+rVV10, on whose forces the structures were relaxed. The periodic cell has 192 sites and two walls, and is 42 Å long. Its vectors are held at the clean cell's, midway through a step. The defect repeats every 7.1 Å along the wall, one to 51 Å², and every energy is for that area. One wall was put at 6 places, 2.6 Å apart. At each, the defect began on its own site, wherever the switching had carried that, and its diffusion wasn't searched. Deep in a domain the defect lies 11.8 Å or more from either wall. Each time DFT relaxed it, the learned potential PET-MAD then relaxed 11 shaken copies, and DFT tried the lowest other forms that it found, and those from the wall's other places, if any. PET-MAD also relaxed up to 10 starts each time with one nearby oxygen moved by about 1 Å. DFT tried up to three low forms from those, and any like forms from the other places, short of a hop, which lowered none of the structures. A wall's stated distance leaves out any slide or lean of under a fifth of a step. At its lowest place, the host's moves and any empty site count from a clean cell whose wall lies only about there, which can shift them by 0.1 Å or more. A climbing elastic band joins each place to the next. It began on the clean wall's path, and on another too where PET-MAD found a lower one from other orders of the moving rows. The values in r²SCAN, PBEsol, LDA and HSE06 are single points on the main method's structures, stretched to each one's own lattice, which tend to agree better than separate relaxations would. Our DFT code's energies are on a shifted 2×2×1 k-mesh, at a cutoff of 540 eV (510 in HSE06). Its search for lower electronic states was on for each of those points, which were closed shells, without spin.", "numerical_checks": "For 55 cases in AlN, GaN and ZnO, a cell of 1.5 or 2 times the area, with longer columns, changed 54 bindings by 0.012 eV on average (7% of their mean size, and 0.15 eV at most, though some under 0.04 eV rose by half or more), and one by 0.22 eV, or 46% (GaN's N vacancy with a charge of +3, which took another form in the wider cell). But the barrier through the defect, less the clean wall's, fell in 46 of the 47 that have one, on average by about 100% of its mean size, and in nine enough to change its sign. For three defects in PbTiO₃, at 2.25 times the area, those two changes were 27% and 87%. For six at HfO₂'s Pbca wall, at twice the area, they were 7% and 104%, and for a charged vacancy the second changed sign. At another of HfO₂'s (010) walls three bindings fell by 8 to 38%, most for a charged vacancy that had held the wall partway through a step. So barriers, and such bindings, hold only for the cell that is named. Other walls of fluorites, and the niobates, hadn't been compared so. In 16 cases VASP's bindings on the same structures differed by 4% on average. Three times as many shaken copies changed none of 15 defects in AlN, HfO₂ and PbTiO₃ by over 1 meV, but shakes can miss a lower form altogether. Only fluorites can have had such starts, and the method says if they did. ", "series": ["The 180° wall on (100), with the tetragonal pattern kept and the polar layers in register, moving so that each oxygen stays within its own tetrahedron of cations, in HfO₂, on its own relaxed lattice, with a defect at (0.5, 0, 0.5) of the non-polar parent's cell, in a supercell of 192 sites, changing the defect", "The 180° wall on (100), with the tetragonal pattern kept and the polar layers in register, moving so that each oxygen stays within its own tetrahedron of cations, with Zr in place of a cation, neutral, at (0.5, 0, 0.5) of the non-polar parent's cell, in a supercell of 192 sites, changing the crystal"], "lab_check": "No measured wall energy, barrier or binding energy was found for HfO₂ or ZrO₂, so these values are unchecked. Of the first twelve 180° walls calculated in Hf₀.₅Zr₀.₅O₂, the main method's lowest is the one that is locally Pbca, which is the one that has been imaged (PMC8814215). That is a weak test, since earlier calculations agree. A preprint's line scans find more La at two of HfO₂'s walls than in the domains (arXiv:2603.15041), and our mark, set beforehand, was that La paired with a vacancy binds by over 0.05 eV at more than half of the walls. It does so at four of the six that were calculated, one of them by only 0.07 eV, and the other two give no binding, since the vacancy hops. That too is weak, as it tests only a sign, and our rule for telling a hop was settled after those runs.", "doubts": ["A free wall's step shifts one domain by 0.7 Å against the other. The fixed cell hinders that, which favours places midway through a step.", "Some of these results are doubtful; see the notes after them."], "frame": "The wall lies in the xy plane, with the domain A above it and B below, and a step moves it upwards, so that B grows. From the non-polar parent, A's cations are shifted against its anions towards +x, and B's towards −x, and at a 90° wall both towards +z as well. A row is a line of atoms along x.", "meanings": "The binding energy is how far the lowest of the wall's places lies below the defect deep in the domain that it prefers. It's about zero or negative for a defect that repels the wall. The highest climb is the largest rise from any place to a later one as the wall passes, where steps beyond those calculated are taken to have the clean barrier.", "binding_energy_eV": {"r²SCAN+rVV10": 0.002, "r²SCAN": 0.004, "PBEsol": 0.003, "LDA": 0.002, "HSE06": 0.005}, "energy_deep_in_B_less_that_deep_in_A_eV": {"r²SCAN+rVV10": 0.0, "r²SCAN": 0.0, "PBEsol": 0.0, "LDA": -0.001, "HSE06": 0.0}, "clean_wall's_barrier_eV": {"r²SCAN+rVV10": 0.308, "r²SCAN": 0.321, "PBEsol": 0.321, "LDA": 0.316, "HSE06": 0.337}, "barrier_of_the_step_through_the_defect_upwards_and_downwards_eV": {"r²SCAN+rVV10": [0.289, 0.289], "r²SCAN": [0.301, 0.3], "PBEsol": [0.302, 0.302], "LDA": [0.301, 0.301], "HSE06": [0.31, 0.31]}, "highest_climb_to_pass_the_defect_upwards_and_downwards_eV": {"r²SCAN+rVV10": [0.312, 0.312], "r²SCAN": [0.325, 0.325], "PBEsol": [0.324, 0.324], "LDA": [0.319, 0.319], "HSE06": [0.342, 0.342]}, "agreement": "Every method puts the defect's binding energy to the wall within 0.02 of zero. The methods agree on the sign of the barrier of the step through the defect, as the mean of its two directions, less the clean wall's, and span 44% of the largest value. Every method puts the highest climb to pass the defect, in the harder direction, less the clean wall's barrier within 0.02 of zero.", "as_the_wall_passes": {"states": ["defect deep in A", "wall 6.6 Å below the defect", "top of band 1", "wall 3.9 Å below the defect", "top of band 2", "wall 1.3 Å below the defect", "top of band 3", "wall 1.3 Å above the defect", "top of band 4", "wall 3.9 Å above the defect", "top of band 5", "wall 6.5 Å above the defect", "defect deep in B"], "energies_eV": {"r²SCAN+rVV10": [0.0, 0.002, 0.308, -0.003, 0.309, 0.003, 0.292, 0.004, 0.309, -0.003, 0.308, 0.002, 0.0], "r²SCAN": [0.0, 0.002, 0.321, -0.004, 0.321, 0.002, 0.303, 0.003, 0.32, -0.004, 0.32, 0.003, 0.0], "PBEsol": [0.0, 0.002, 0.32, -0.003, 0.319, 0.0, 0.302, 0.0, 0.319, -0.003, 0.32, 0.002, 0.0], "LDA": [0.0, 0.002, 0.316, -0.003, 0.316, 0.002, 0.303, 0.002, 0.316, -0.002, 0.316, 0.001, -0.001], "HSE06": [0.0, 0.001, 0.336, -0.004, 0.333, -0.005, 0.305, -0.005, 0.332, -0.004, 0.335, 0.001, 0.0]}}, "in_r²SCAN+rVV10": {"clean_wall_energy_mJ_per_m2": 276, "single_domain": {"lattice_Å": {"a": 5.231, "b": 5.018, "c": 5.043}, "change_of_polarisation_as_the_wall_passes_by_Berry_phases_µC_per_cm2": 108.0}, "deep_in_A": {"Zr in place of Hf": {"distances_to_the_nearest_counter_ions_Å": [2.03, 2.13, 2.14, 2.14, 2.16, 2.24, 2.24, 3.24], "Bader_charge": 2.69}, "furthest_move_of_a_host_atom": "O, by 0.02 Å"}, "deep_in_B": {"Zr in place of Hf": {"distances_to_the_nearest_counter_ions_Å": [2.03, 2.13, 2.15, 2.15, 2.16, 2.24, 2.24, 3.24], "Bader_charge": 2.69}, "furthest_move_of_a_host_atom": "O, by 0.02 Å"}, "at_the_lowest_of_the_wall's_places": {"Zr in place of Hf": {"distances_to_the_nearest_counter_ions_Å": [2.03, 2.12, 2.12, 2.13, 2.15, 2.25, 2.3, 3.22], "Bader_charge": 2.69}, "furthest_move_of_a_host_atom": "O, by 0.02 Å"}}, "from_the_last_filled_level_to_the_first_empty_one_on_the_k-mesh_deep_in_A_deep_in_B_and_at_the_lowest_place_eV": {"r²SCAN+rVV10": [4.85, 4.88, 4.81], "HSE06": [6.02, 6.02, 5.96], "with_the_walls_and_no_defect": {"r²SCAN+rVV10": 4.85, "HSE06": 6.02}}, "structure_in_r²SCAN+rVV10": {"about": "The atoms within 3.9 Å of the defect at the lowest of the wall's places, in Å from it.", "atoms": ["Zr 0.000 0.000 0.000", "O 0.715 1.681 0.891", "O -1.789 0.988 -0.576", "O -1.279 -0.997 1.373", "O 1.245 -1.386 -1.042", "O 0.832 1.047 -1.678", "O 1.257 -0.990 1.578", "O -1.288 -1.407 -1.277", "O -1.811 1.673 2.075", "Hf 2.481 -0.057 -2.295", "Hf -2.568 -0.056 -2.296", "O 3.265 0.982 -0.567", "Hf 2.510 -2.369 0.331", "Hf -2.529 -2.370 0.326", "Hf -0.011 -2.337 2.620", "O 0.707 -3.346 0.890", "Hf -0.008 -2.380 -2.627", "Hf 2.514 2.647 0.326", "Hf -2.534 2.649 0.331", "O 0.692 0.990 3.482", "Hf -0.006 2.640 -2.627", "Hf -0.008 2.688 2.619", "O -1.402 1.269 -3.276", "Hf 2.509 -0.004 2.954", "Hf -2.535 -0.005 2.952"]}, "notes_on_the_results": {"doubts": ["The clean barrier in this cell is 12% below that of the same wall in its narrowest cell, for equal areas."]}, "run_times": ["r²SCAN+rVV10 relaxation of the unit cell in our DFT code, with starts or steps proposed by the learned potential PET-MAD, and its Berry phases (12 atoms): 73 s on 8 vCPUs (AMD EPYC).", "r²SCAN+rVV10 relaxations and elastic bands of a clean wall in our DFT code, with starts or steps proposed by the learned potential PET-MAD (96 atoms): 3,454 s on 8 vCPUs (AMD EPYC).", "r²SCAN+rVV10 single points in our DFT code, with a search for lower electronic states (96 atoms): 697 s on 8 vCPUs (AMD EPYC).", "r²SCAN+rVV10 relaxations and elastic bands of the clean wall in the defect's cell, in our DFT code, with starts or steps proposed by the learned potential PET-MAD (192 atoms): 2,606 s on 32 vCPUs (AMD EPYC).", "r²SCAN+rVV10 relaxations of the defect with the wall at one place, in our DFT code, with starts or steps proposed by the learned potential PET-MAD, 8 runs (192 atoms): 195 to 807 s each on 16 vCPUs (AMD EPYC, Intel Xeon).", "r²SCAN+rVV10 relaxations in our DFT code, where the defect's forms at the wall's places differed, from each other's: 7 s on 16 vCPUs (AMD EPYC).", "a search by the learned potential PET-MAD for forms of the defect with one anion moved far, and r²SCAN+rVV10 relaxations in our DFT code of any low ones, 8 runs: 98 to 310 s each on 16 vCPUs (AMD EPYC, Intel Xeon).", "r²SCAN+rVV10 elastic bands of one step of the wall, in our DFT code, with starts or steps proposed by the learned potential PET-MAD, 5 runs (192 atoms): 2,533 to 4,805 s each on 16 vCPUs (Intel Xeon).", "r²SCAN+rVV10 single points in our DFT code, with a search for lower electronic states, 2 runs (192 atoms): 1,169 to 3,779 s each on 16 vCPUs (AMD EPYC, Intel Xeon 6975P-C).", "r²SCAN relaxation of the unit cell in our DFT code, with starts or steps proposed by the learned potential PET-MAD, and its Berry phases (12 atoms): 61 s on 8 vCPUs (AMD EPYC).", "r²SCAN single points in our DFT code, with a search for lower electronic states, 2 runs (192 atoms): 1,146 to 2,861 s each on 16 vCPUs (AMD EPYC).", "PBEsol relaxation of the unit cell in our DFT code, with starts or steps proposed by the learned potential PET-MAD, and its Berry phases (12 atoms): 63 s on 8 vCPUs (AMD EPYC).", "PBEsol single points in our DFT code, with a search for lower electronic states, 2 runs (192 atoms): 296 to 789 s each on 16 vCPUs (AMD EPYC).", "LDA relaxation of the unit cell in our DFT code, with starts or steps proposed by the learned potential PET-MAD, and its Berry phases (12 atoms): 55 s on 8 vCPUs (AMD EPYC).", "LDA single points in our DFT code, with a search for lower electronic states, 2 runs (192 atoms): 282 to 1,128 s each on 16 vCPUs (AMD EPYC, Intel Xeon).", "HSE06 relaxation of the unit cell in our DFT code, with starts or steps proposed by the learned potential PET-MAD (12 atoms): 63 s on 8 vCPUs (AMD EPYC).", "HSE06 single points in our DFT code, with a search for lower electronic states (192 atoms): 195 s on one H100.", "HSE06 single points in our DFT code, with a search for lower electronic states (192 atoms): 16,884 s on 32 vCPUs (Intel Xeon)."]}